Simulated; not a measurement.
{"formula": "CuNbTe2", "space_group": "P2_1/m", "property": "pair of antisites", "of": {"defect": "Cu and Nb on each other's sites", "charge": 0}, "method": {"name": "r²SCAN supercell, relaxed in a fixed cell", "program": "dft", "known_error": "It wasn't checked against measurement; in our tests larger cells changed it by up to 0.52 eV, and may change it by more where the two atoms aren't neighbours or leave their sites."}, "notes": ["Two nearby atoms of unlike elements, from among Cu, Nb and Te, were exchanged in a supercell of 48 atoms that repeats every 10.3 Å, and all atoms were relaxed in the fixed cell.", "An element's sites are numbered in the order in which the structure lists them.", "The values leave out spin–orbit coupling."], "values": {"energy_to_exchange_two_nearby_atoms_eV": 2.29}, "structure": {"cell": {"a": 6.784, "b": 3.851, "c": 7.32, "beta": 108.41}, "sites": [["Cu", "2e", 0.1032, 0.25, 0.092], ["Nb", "2e", 0.3262, 0.25, 0.5059], ["Te", "2e", 0.506, 0.25, 0.2134], ["Te", "2e", 0.9941, 0.25, 0.7088]], "relaxed_in": "r²SCAN", "starting_structure": "a calculated one from the Materials Project"}, "ground_state": {"method": "r²SCAN", "program": "dft", "energy_above_hull_meV_per_atom": 24, "magnetic_order": "none"}, "notes_on_the_results": {"notes": ["The cheapest pair that stays exchanged is Cu–Nb (2.93 Å), whose exchange takes 2.29 eV.", "The mean distance to the atoms that were nearest to each site goes from 2.59 to 2.69 Å with Nb on Cu's site (2 Cu and 4 Te) and from 2.93 to 3.06 Å with Cu on Nb's site (3 Nb and 6 Te, which end at 2.52 to 3.68 Å). Those atoms are each site's nearest before the swap, and needn't be so afterwards. The only distance that shortens by 0.4 Å or more, to under 3.6 Å, is Cu–Te, from 4.30 to 3.41 Å. One Cu atom moves by 0.8 Å.", "The exchanged atoms' moments: Nb +0.5 μB, against +0.0 on its own site. Each is counted in a sphere whose size follows the atom's shortest bond, so part of a change can come from that. It has a moment of 0.78 μB.", "A learned potential (PET-OMat) gave DFT its first guesses, and found no other low minimum by pushing the atoms around this pair, leaving aside any in which it goes back. Also relaxed: Cu–Te2 (4.68 Å), 1.39 eV higher; Cu–Te1 (4.47 Å), 1.87 eV higher. Part of that comparison is only on the relaxation's coarser k-points. Cu–Te1 (2.59 Å), Cu–Te2 (2.67 Å), Cu–Te2 (2.62 Å) and Nb–Te1 (2.78 Å) don't count, since on relaxing one of the two atoms goes back to its own site. But the exchange of Cu–Te1 (2.59 Å) then leaves another defect, with an atom of Cu 2.9 Å from the nearest Cu site. That takes only about 1.2 eV, on the relaxation's k-points and with no further check, so the crystal may disorder more easily than its swap suggests. Further pairs were relaxed only with that potential, which puts Nb–Te2 (2.96 Å), Cu–Te2 (4.80 Å), Nb–Te2 (3.07 Å) and 5 more higher, though it can misrank them."]}, "run_times": {"this_property": ["The learned potential PET-OMat, relaxations of a supercell with an antisite pair, 2 runs (48 atoms): 43 s (7 defect positions) and 59 s (8 defect positions) on 16 vCPUs (AMD EPYC).", "r²SCAN relaxation in a fixed cell, 5 runs (48 atoms, 18 k-points): from 55 s (8 steps) to 3.2 min (19 steps) on 16 vCPUs, summing to 11 min.", "r²SCAN relaxation in a fixed cell, 5 runs (48 atoms, 18 k-points): from 6 s (6 steps) to 10 s (16 steps) on one H100 GPU, summing to 38 s.", "r²SCAN single point, 9 runs: from 19 s (8 atoms, 108 k-points) to 13 min (48 atoms, 18 k-points, spin-polarised) on 4 vCPUs, summing to 61 min.", "r²SCAN single point, 7 runs (48 atoms): from 6 s (18 k-points, spin-polarised) to 18 s (150 k-points, spin-polarised) on one H100 GPU, summing to 57 s.", "r²SCAN single point (48 atoms, 18 k-points, spin-polarised): 1.9 min on 16 vCPUs (Intel Xeon).", "Together these used 8.1 vCPU-hours and 95 s of an H100.", "Its runs, timed or not, include those on the perfect crystal."]}}